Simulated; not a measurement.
{"step": "Al(CH3)2* + TaBr5* → Al(CH3)2Br* + TaBr4*", "face": "Al₃Ta(110)", "about": "Part of a network of reactions for the thermal atomic layer deposition of Al3Ta on itself. The slab was cut from the crystal at rev-vdW-DF2's lattice (a = 3.846, c = 8.550 Å), and is 8.1 Å thick, with its lowest 57% of atoms held and Al outermost. In rev-vdW-DF2 it had the lowest surface energy of 23 endings of 9 low-index faces that aren't polar, each in its smallest cell, at chemical potentials midway between those of the film's equilibria with its two neighbouring solids. In rev-vdW-DF2's tests of this slab with Cl, CO and an adatom, a finer k-mesh than the energies' moved an energy of adsorption by up to 0.01 eV (0.7%), a wider cell (where the site was the same) by 0.01 eV (0.6%), and more held layers by 0.04 eV (2.3%), where the percentages are of those energies' mean size.", "method": "Plane-wave PAW DFT in our DFT code. rev-vdW-DF2 made the structures and vibrations, from starts that learned potentials proposed, and r²SCAN+rVV10, optB88-vdW and RPBE are single points on those structures. optB88-vdW is close kin to rev-vdW-DF2, so their agreement shows little, and RPBE has no dispersion, so it binds large fragments too weakly. A star marks what is adsorbed. Each fragment is alone in its cell on a clean face, where a film that grows is crowded and rough. Energies are electronic, with no zero-point energy unless they say so. The slab is Al66Ta18, with its lowest 48 atoms held, in a cell of 1.40 nm² by 25 Å, with a dipole correction. Its k-mesh is 2×2 shifted for structures and 3×3 for energies, which are extrapolated from a Gaussian smearing of 0.2 eV. Each energy had a search for lower electronic states. rev-vdW-DF2's also tested for a magnet, and the other methods have spin only where it found one. Wavenumbers are with the slab held still, so by the reduced mass the stretch of a bond to one of its atoms is too low, by up to about half where that atom is much the lighter. Reactants and products are each at their lowest found, and apart, from runs that aren't among those timed here. For a metal complex that any cycle doses, a whole silane, H2, O2, O3 and N2O, that is only among the forms in which it lands from the gas. Atoms count as bonded within 1.22 times the sum of their covalent radii plus 0.1 Å, and hollows of different stacking aren't told apart.", "search": "The learned potential PET-MAD began 18 scans and 40 guesses with the bonds half made, and refined the lowest, which it also tried at 24 other places. Another learned potential climbed from 32 copies of the lowest tops. DFT tried 4 of the lowest paths, and a lower one may exist. Moves between sites and conformers are taken to be faster than the step. One calculator jumped between all these structures, which is the likely cause of any warning on its trajectory's energy.", "known_errors": ["Against 15 barriers of small molecules on Ru, Rh, Ir and NiAl, derived from measurements (three are those of functionals that match molecular beams, one of them RPBE), the mean absolute error was 0.41 eV (46% of the mean size) in rev-vdW-DF2, 0.50 (55%) in r²SCAN+rVV10, 0.35 (39%) in optB88-vdW and 0.16 (18%) in RPBE. On average rev-vdW-DF2 put the 7 from the gas 0.56 eV (77%) too low, the 5 splittings on the surface 0.29 eV (31%) too low and the 3 recombinations 0.28 eV (22%) too high. In rev-vdW-DF2, 29 differences between them of over 0.2 eV (0.87 on average) were 58% off, and 86% had the right sign. So rev-vdW-DF2 missed our pass mark (0.2 eV and 25%, with differences under 50% off and 85% right in sign). RPBE met it. Trends between faces are barely tested. No measured case had a halogen, a precursor or a large ligand, or was on Mo or a silicide.", "In all 26 whole reactions that were checked against tabulated enthalpies (of metal halides, carbonyls and RuO₄), all four methods put the way from the gaseous precursor to the film too far uphill, by a mean 1.6 to 1.9 eV a molecule (47% to 57% of the mean size). Their spread doesn't show this error, and how it's shared among the steps is unknown.", "A random 162 steps were searched again on PET-MAD alone, about three times as hard and from another seed. In rev-vdW-DF2 its top was over 0.1 eV lower (about 14% of a typical barrier) in 24, and that much higher in 11. Only 10 of the lower ones were converged saddles that lead to the products, and those were at most 0.5 eV lower.", "As a test of the program alone, VASP made r²SCAN+rVV10 single points on the same structures for 1099 steps of smaller fragments without spin. Its barriers differed from our DFT code's by a mean 0.004 eV (0.6% of their mean size), and by at most 0.03."], "outcome": "The top is a saddle that was converged on DFT's forces, with a negative curvature along its mode. DFT relaxations from its two sides gave the structures before and after it. Those could stop at 0.05 eV/Å, so either may be a shelf and no true minimum.", "top_above_the_reactants_eV": {"rev-vdW-DF2": -0.14, "r²SCAN+rVV10": 0.03, "optB88-vdW": -0.13, "RPBE": 0.17, "range": "0.31 eV, 264% of their mean size (0.17 eV without RPBE)"}, "reaction_energy_eV": {"rev-vdW-DF2": -1.55, "r²SCAN+rVV10": -1.48, "optB88-vdW": -1.5, "RPBE": -1.42, "range": "0.13 eV, 9% of their mean size (0.07 eV without RPBE)", "signs": "agree"}, "rates": {"about": "By transition-state theory, at kT/h over the highest in free energy of the top and the two sides, with no tunnelling, diffusion or count of equivalent paths. Where two fragments meet, a constant is per site, and is to be multiplied by both coverages. The adsorbate's atoms vibrate harmonically on a rigid slab, with imaginary modes and those under 50 cm⁻¹ raised to that, which understates the entropy of what is loosely bound.", "°C": [200, 300, 400], "forward": {"rev-vdW-DF2_zero_point_change_to_the_top_eV": 0.0, "rev-vdW-DF2_prefactor_over_the_top_at_300_°C_per_s": "1.1e+12", "log10_rate_constant_per_s": {"rev-vdW-DF2": [13.0, 13.1, 13.1], "r²SCAN+rVV10": [11.7, 11.8, 11.8], "optB88-vdW": [13.0, 13.1, 13.1], "RPBE": [10.3, 10.6, 10.8], "range": [2.7, 2.5, 2.3], "range_without_RPBE": [1.3, 1.3, 1.3]}}, "backward": {"rev-vdW-DF2_zero_point_change_to_the_top_eV": -0.01, "rev-vdW-DF2_prefactor_over_the_top_at_300_°C_per_s": "4.7e+12", "log10_rate_constant_per_s": {"rev-vdW-DF2": [-2.8, 0.2, 2.3], "r²SCAN+rVV10": [-3.4, -0.6, 1.4], "optB88-vdW": [-2.3, 0.6, 2.5], "RPBE": [-4.1, -1.2, 0.9], "range": [1.8, 1.8, 1.6], "range_without_RPBE": [1.1, 1.2, 1.1]}}}, "in_rev-vdW-DF2": {"apart": {"Al(CH3)2*": "Al to 4 Al and 1 Ta", "TaBr5*": "Ta to 4 Al and 1 Ta; Br to 1 Al (×4)", "Al(CH3)2Br*": "Al to 3 Al and 1 Ta; Br to 1 Al; C to 1 Al", "TaBr4*": "Ta to 4 Al and 1 Ta; Br to 1 Al (×4)"}, "along_the_path": {"before": {"eV_against_the_top_on_the_structures_mesh": -0.05, "parting_Ta10–Br13_Å": 2.83, "forming_Al1–Br13_Å": 3.15, "bonded": "Al to 4 Al and 1 Ta; Ta to 3 Al and 1 Ta; Br to 1 Al (×3); Br to 2 Al"}, "top": {"eV_against_the_top_on_the_structures_mesh": 0.0, "parting_Ta10–Br13_Å": 3.09, "forming_Al1–Br13_Å": 3.04, "bonded": "Al to 4 Al and 1 Ta; Ta to 4 Al and 1 Ta; Br to 1 Al (×3); Br to 2 Al"}, "after": {"eV_against_the_top_on_the_structures_mesh": -1.29, "parting_Ta10–Br13_Å": 5.93, "forming_Al1–Br13_Å": 2.52, "bonded": "Al to 3 Al and 1 Ta; C to 1 Al; Ta to 4 Al and 1 Ta; Br to 1 Al (×5)"}}, "at_the_top": {"bonds_to_the_slab_Å": {"Al1–Ta(s)": [2.88], "Al1–Al(s)": [2.97, 3.0, 3.04, 3.15], "Ta10–Ta(s)": [2.89], "Ta10–Al(s)": [2.89, 3.04, 3.09, 3.17], "Br11–Al(s)": [2.44], "Br12–Al(s)": [2.47], "Br13–Al(s)": [2.58, 2.78], "Br14–Al(s)": [2.49]}, "own_bonds_Å": {"Al1–C2": 1.99, "Al1–C6": 1.99, "Ta10–Br11": 2.87, "Ta10–Br12": 2.69, "Ta10–Br13": 3.09, "Ta10–Br14": 2.69, "Ta10–Br15": 2.59}, "bader_charge_e": -1.97, "bader_charges_e": {"Al1": 1.64, "C2": -0.72, "C6": -0.73, "Ta10": 1.15, "Br11": -0.69, "Br12": -0.67, "Br13": -0.73, "Br14": -0.66, "Br15": -0.52}, "work_function_eV": {"clean": 4.01, "with_it": 4.85}, "d_band_centre_of_the_bonded_atoms_when_clean_eV": 0.47, "largest_move_of_a_slab_atom_Å": 0.13, "wavenumbers_cm-1": "21i 29 31 42 48 69 71 81 87 92 102 103 107 110 126 132 135 142 147 150 155 161 164 167 179 187 202 542 558 573 613 634 706 1165 1172 1379 1385 1391 1393 2903 2904 2968 2970 2983 2984", "structure_Å": "Al1 0.00 0.00 1.65; C2 -1.64 0.28 2.75; H3 -1.52 -0.29 3.69; H4 -1.75 1.34 3.05; H5 -2.59 -0.03 2.29; C6 1.64 0.25 2.75; H7 1.59 -0.46 3.60; H8 2.61 0.08 2.25; H9 1.66 1.26 3.19; Ta10 2.56 -4.28 1.72; Br11 4.85 -2.68 2.35; Br12 0.92 -6.26 2.49; Br13 -0.20 -2.98 2.21; Br14 4.40 -6.07 2.53; Br15 2.32 -3.59 4.20; Ta(s) -0.01 -0.14 -1.22; Al(s) 1.40 -2.20 0.08; Al(s) -1.41 2.05 -0.02; Al(s) -1.43 -2.31 0.05; Al(s) 1.36 2.05 -0.02; Ta(s) 2.69 -4.42 -1.16; Al(s) 4.08 -6.55 0.11; Al(s) 4.06 -2.21 0.08; Al(s) 1.31 -6.58 0.08"}}, "notes": ["In rev-vdW-DF2, optB88-vdW the top lies below the reactants or the products, so the barrier is only the rise to the higher of those."], "notes_on_the_results": {"doubts": ["The minimum just before the top, with the reactants side by side, lies 0.14 eV below them apart, so the barrier from there is that much higher."]}, "run_times": ["a search for a fragment's poses with the learned potential PET-MAD (93 atoms): 493 s on 16 vCPUs (Intel Xeon).", "a search for a step's saddles with the learned potential PET-MAD (99 atoms): 1,764 s on 16 vCPUs (AMD EPYC).", "rev-vdW-DF2 search for a saddle and its ends in our DFT code, with the learned potential PET-MAD choosing the steps, 2 runs (99 atoms): 904 to 1,929 s each on 16 vCPUs (AMD EPYC).", "rev-vdW-DF2 relaxation of a slab in our DFT code (84 atoms): 35 s on 16 vCPUs (AMD EPYC).", "rev-vdW-DF2 single point on a slab in our DFT code, with a search for lower electronic states, 3 runs (84 to 99 atoms): 18 to 297 s each on 16 vCPUs (AMD EPYC).", "r²SCAN+rVV10 single point on a slab in our DFT code, with a search for lower electronic states, 2 runs (84 to 99 atoms): 126 to 163 s each on 16 vCPUs (AMD EPYC).", "optB88-vdW single point on a slab in our DFT code, with a search for lower electronic states, 2 runs (84 to 99 atoms): 29 to 64 s each on 16 vCPUs (AMD EPYC).", "RPBE single point on a slab in our DFT code, with a search for lower electronic states, 2 runs (84 to 99 atoms): 28 to 153 s each on 16 vCPUs (AMD EPYC, Intel Xeon).", "searches for saddles and their ends with a learned potential, and not DFT (99 atoms): 28 s on one shared H100.", "rev-vdW-DF2 force constants of an adsorbate by finite differences in our DFT code, 3 runs (99 atoms): 928 to 3,390 s each on 16 vCPUs (AMD EPYC, Intel Xeon)."]}